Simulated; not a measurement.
{"formula": "RbInCl2F2", "space_group": "P4/mmm", "property": "effective masses", "method": {"name": "r²SCAN+rVV10 without spin–orbit coupling or phonons, as the bare bands' conductivity masses, averaged over each edge's carriers at 300 K", "program": "The DFT code and BoltzTraP2 26.3.1", "known_error": "In our tests against HSE06 with spin–orbit coupling, r²SCAN's mean masses were 8% off for the electrons of 12 semiconductors and 13% off for the holes of nine, which were mostly too light."}, "notes": ["A carrier's mass is the harmonic mean over directions.", "The distance to the next band is the least at one k-point, among the states within 0.1 eV of the edge.", "The remaining notes are on the crystal's structure and ground state.", "The gap of a halide in r²SCAN+rVV10 is typically 25 to 35% too narrow, by our tests."], "structure": {"cell": {"a": 4.176, "c": 8.232}, "sites": [["Rb", "1a", 0, 0, 0], ["In", "1d", 0.5, 0.5, 0.5], ["Cl", "2h", 0.5, 0.5, 0.2005], ["F", "2e", 0, 0.5, 0.5]], "relaxed_in": "r²SCAN+rVV10", "starting_structure": "a calculated one, made by putting other elements into a structure from the Materials Project or the Crystallography Open Database and relaxing it with the learned potential PET-OMat"}, "values": {"electron_mass_mₑ": 0.42, "electron_masses_by_direction_mₑ": {"in the ab plane": 0.54, "along c": 0.29}, "electron_density_of_states_mass_mₑ": 0.43, "effective_density_of_conduction_states_at_300_K_per_cm3": 7.1e+18, "conduction_bottom_at": "Γ", "distance_to_the_next_conduction_band_eV": 2.94, "hole_mass_mₑ": 1.4, "hole_masses_by_direction_mₑ": {"in the ab plane": 2.6, "along c": 0.71}, "hole_density_of_states_mass_mₑ": 1.8, "effective_density_of_valence_states_at_300_K_per_cm3": 6e+19, "valence_top_at": "A", "distance_to_the_next_valence_band_eV": 0.25}, "ground_state": {"method": "r²SCAN+rVV10", "program": "dft", "energy_above_hull_meV_per_atom": 19, "magnetic_order": "none"}, "run_times": {"this_property": ["r²SCAN+rVV10 single point with band energies, 2 runs (6 atoms, 64 k-points): 9 s (bands at 50 k-points) and 13 s (bands at 116 k-points) on 4 vCPUs (Intel Xeon).", "r²SCAN+rVV10 single point with band energies, 4 runs (6 atoms, 64 k-points): from 6 s (bands at 256 k-points) to 8 s (bands at 320 k-points) on 16 vCPUs (Intel Xeon), summing to 26 s.", "BoltzTraP2, band interpolation and Boltzmann transport (6 atoms, 5 bands, 622 irreducible k-points): 40 s on 4 vCPUs (Intel Xeon).", "Together these used 11 vCPU-minutes."]}}